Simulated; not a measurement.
{"formula": "BaY2F8", "space_group": "P4/mmm", "property": "effective masses", "method": {"name": "r²SCAN without spin–orbit coupling or phonons, as the bare bands' conductivity masses, averaged over each edge's carriers at 300 K", "program": "The DFT code and BoltzTraP2 26.3.1", "known_error": "We have no test on bands as narrow as its holes', whose masses depend strongly on the functional, and whose real carriers often hop as small polarons, while in our tests the electrons' masses of 12 semiconductors were 8% off HSE06's."}, "notes": ["A carrier's mass is the harmonic mean over directions.", "The distance to the next band is the least at one k-point, among the states within 0.1 eV of the edge.", "Values are capped at 50 mₑ. A heavier mass is only rough, and the interpolation's noise can make it far too light.", "The remaining notes are on the crystal's structure and ground state.", "The gap of a halide in r²SCAN is typically 25 to 35% too narrow, by our tests."], "structure": {"cell": {"a": 5.391, "c": 6.305}, "sites": [["Ba", "1a", 0, 0, 0], ["Y", "2e", 0, 0.5, 0.5], ["F", "8r", 0.2465, 0.2465, 0.2996]], "relaxed_in": "r²SCAN", "starting_structure": "a calculated one from the Alexandria database"}, "values": {"electron_mass_mₑ": 0.81, "electron_masses_by_direction_mₑ": {"in the ab plane": 0.8, "along c": 0.84}, "electron_density_of_states_mass_mₑ": 0.78, "effective_density_of_conduction_states_at_300_K_per_cm3": 1.7e+19, "conduction_bottom_at": "Γ", "distance_to_the_next_conduction_band_eV": 0.25, "hole_mass_mₑ": 3.2, "hole_masses_by_direction_mₑ": {"in the ab plane": 2.1, "along c": "over 50"}, "hole_density_of_states_mass_mₑ": 5.2, "effective_density_of_valence_states_at_300_K_per_cm3": 3e+20, "valence_top_at": "Γ", "distance_to_the_next_valence_band_eV": 0.2}, "ground_state": {"method": "r²SCAN", "program": "dft", "energy_above_hull_meV_per_atom": 104, "magnetic_order": "none"}, "notes_on_the_results": {"notes": ["Holes, whose edge lies at Γ: 2.15 mₑ in the ab plane and 780 along c, with a harmonic mean of 3.21. Their density-of-states mass, with all bands and valleys, is 5.22 mₑ. At the edge's own wavevector, the next band lies 0.22 eV lower. Among the states within 0.1 eV of the edge, that vertical distance falls to about 0.20 eV.", "The remaining notes are on the crystal's structure and ground state.", "The crystal lies 104 meV per atom above another structure of this formula, one from the Materials Project in space group C2/m."]}, "run_times": {"this_property": ["r²SCAN single point with band energies, 2 runs (11 atoms, 54 k-points): 9 s (bands at 49 k-points) and 11 s (bands at 42 k-points) on 4 vCPUs (AMD EPYC).", "r²SCAN single point with band energies, 3 runs (11 atoms, 54 k-points): from 6 s (bands at 144 k-points) to 10 s (bands at 320 k-points) on 16 vCPUs (AMD EPYC), summing to 25 s.", "BoltzTraP2, band interpolation and Boltzmann transport (11 atoms, 5 bands, 207 irreducible k-points): 5 s on 4 vCPUs (AMD EPYC).", "Together these used 8.3 vCPU-minutes."]}}